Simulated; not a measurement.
{"title": "Ordered monolayers of R–SH (R = 11-hydroxyundecyl) on bare monoclinic WO₃(001)", "method": "Plane-wave PAW DFT in VASP 6.6.1, at 0 K with no vibrations. rev-vdW-DF2 relaxed the structures, and r²SCAN+rVV10, optB88-vdW and BEEF-vdW are single points on those. The three vdW-DFs use VASP's recommended PAW datasets at 500 eV, and r²SCAN+rVV10 harder ones at 600 eV. The single points have real-space projectors, a dipole correction and on a metal a finer mesh of k-points than the relaxations. Smearing is Gaussian, of 0.15 eV on a metal and otherwise 0.03, and energies are extrapolated to none. At each density, rigid molecules with extended chains were packed from random starts, the learned potential PET-MAD-S with D3 relaxed and varied the best of those, and DFT relaxed the lowest few. The free molecule is the lowest of up to four conformers, with its chain extended. A second search on the potential began from the lowest arrangements of the heads and their protons that it had found with ethyl tails.", "known_errors": "This kind of calculation missed our marks against measured monolayers, each of which was compared at its measured density, or else at the one with the lowest energy per molecule. For 33 layers the change of work function was off by 0.5 to 0.6 eV (69 to 87%, by the functional), mostly too negative, which is about as poor as guessing one value. Only 8 of those were measured from a clean face, and there rev-vdW-DF2 was off by 0.4 eV (56%). The tilts of 22 were off by 23° (109%), mostly too large. The thicknesses of 13 were off by 18%, and the densities of 18 by 19%, both mostly too small. The energies are unchecked. A second, harder search of 55 random layers found a packing over 0.1 eV lower for 3 of them, by up to 0.3 eV (16%). It moved their changes of work function, which depend strongly on the packing, by about 0.14 eV (12%) on average, and by up to 1.6 eV. Finer k-points moved 16 layers' energies by at most 0.02 eV (0.3% on average). The layer is a perfect crystal with at most three molecules in its cell, on a flat face. So small a cell can space the heads unevenly, which overstates a layer's crowding. A real layer has disordered chains, domains and pinholes, and may rebuild the face, as thiolates do on Cu, Ag and Au by binding adatoms. The search started from the stated form of the head, with acidic protons free to move, so another form may be lower. No barrier to forming the layer, or to its falling apart, was calculated. The energies leave out the entropy that a gas loses on binding, and any solvent, so they don't by themselves say which density forms. ", "face": {"name": "bare monoclinic WO₃(001)", "made": "The slab was cut from the bulk crystal, with 4 layers of octahedra, of which the lowest 2 are held. Half of the outer W keep their upright O. Its back is bare and relaxed. It keeps the lattice constants of r²SCAN+rVV10, and was relaxed again in each layer's own cell.", "caveat": "The crystal's relaxed lattice is up to 2.5% from the measured one (Acta Cryst. B 25, 1420), and the slab's W planes lie 3 to 4% further apart than in that relaxed crystal."}, "molecule": {"formula": "C₁₁H₂₄OS", "smiles": "SCCCCCCCCCCCO", "R": "11-hydroxyundecyl"}, "equation": "R–SH → RS* + H*", "notation": "* marks what is on the face, and a negative energy is downhill from the clean face and the gas. The H* is on one of the face's anions. A tilt is from the face's normal, and the thickness runs from the clean face's highest atom to each molecule's highest, both other than H, and is averaged over the cell's molecules. The change of work function is that of the vacuum level over the face, against that under the slab. It leaves out band bending.", "layers": [{"molecules_per_nm²": 3.69, "area_per_molecule_Å²": 27.1, "molecules_in_the_cell": 2, "k_points": "2×2", "energy_of_the_equation_per_molecule_eV": {"rev-vdW-DF2": -1.92, "r²SCAN+rVV10": -1.99, "optB88-vdW": -2.39, "BEEF-vdW": -1.35}, "energy_per_area_in_rev-vdW-DF2_eV_per_nm²": -7.1, "change_of_work_function_eV": {"rev-vdW-DF2": -1.39, "r²SCAN+rVV10": -1.42, "optB88-vdW": -1.39, "BEEF-vdW": -1.37}, "tilt_of_each_tail_degrees": [50, 48], "thickness_Å": 10.4, "gauche_bonds_within_the_cell's_tails": 0, "each_molecule's_bonds_to_the_face_Å": ["S–W 2.87", "S–W 2.88"], "packings_relaxed_with_the_potential": 431, "DFT's_other_packings_above_it_eV_per_molecule": [0.03, 0.07], "doubts": ["Some of these results are doubtful; see the notes after them."], "notes_on_the_results": {"doubts": ["Protons moved as it relaxed. In each cell the molecules have given none to the face, where by the equation they give 2. The values are of the relaxed structure."]}}, {"molecules_per_nm²": 1.84, "area_per_molecule_Å²": 54.2, "molecules_in_the_cell": 1, "k_points": "2×2", "energy_of_the_equation_per_molecule_eV": {"rev-vdW-DF2": -1.72, "r²SCAN+rVV10": -1.8, "optB88-vdW": -2.16, "BEEF-vdW": -1.26}, "energy_per_area_in_rev-vdW-DF2_eV_per_nm²": -3.2, "change_of_work_function_eV": {"rev-vdW-DF2": -1.59, "r²SCAN+rVV10": -1.6, "optB88-vdW": -1.59, "BEEF-vdW": -1.57}, "tilt_of_each_tail_degrees": [70], "thickness_Å": 5.6, "gauche_bonds_within_the_cell's_tails": 0, "each_molecule's_bonds_to_the_face_Å": ["S–W 2.81"], "packings_relaxed_with_the_potential": 236, "DFT's_other_packings_above_it_eV_per_molecule": [0.01, 0.02], "doubts": ["Some of these results are doubtful; see the notes after them."], "notes_on_the_results": {"doubts": ["Protons moved as it relaxed. In each cell the molecules have given none to the face, where by the equation they give 1. The values are of the relaxed structure."]}}], "between_the_densities": {"molecules_per_nm²_with_the_lowest_energy_per_molecule": {"rev-vdW-DF2": 3.69, "r²SCAN+rVV10": 3.69, "optB88-vdW": 3.69, "BEEF-vdW": 3.69}, "one_density_is_within_0.05_eV_of_the_lowest_in_every_method": true, "energy_of_each_added_molecule_eV": {"from 1.84 to 3.69 per nm²": {"rev-vdW-DF2": -2.1, "r²SCAN+rVV10": -2.2, "optB88-vdW": -2.6, "BEEF-vdW": -1.4}}, "note": "An added molecule's energy is a small difference between two layers, which magnifies their errors several times."}, "structure_of_one_layer": {"molecules_per_nm²": 3.69, "cell_Å": [[5.187, 5.208, 0.0], [-5.229, 5.208, 0.0], [0.0, 0.0, 54.0]], "atoms_Å": ["O -0.80 6.32 1.00 held", "O -1.10 1.44 1.01 held", "O 2.88 4.85 2.70 held", "O -2.56 7.49 2.78 held", "O -4.86 5.13 2.78 held", "W 4.05 6.33 2.66 held", "W -1.08 6.26 2.66 held", "O -2.29 4.81 2.75 held", "O 0.05 7.77 3.19 held", "W -3.74 3.76 3.41 held", "W 1.56 3.66 3.41 held", "O 0.37 5.11 3.17 held", "O 2.63 7.51 3.17 held", "O 0.11 2.53 3.24 held", "O 4.07 5.95 4.96 held", "O -1.42 6.23 4.98 held", "O 1.92 3.69 5.10 held", "O -3.69 4.07 5.10 held", "O 0.40 7.39 6.67 held", "O -2.21 2.54 6.73 held", "O 0.05 4.71 6.72 held", "W -1.01 6.20 6.66 held", "W -1.07 1.10 6.66 held", "O 0.46 2.13 6.73 held", "O 2.63 5.15 7.22 held", "W 1.60 3.62 7.29 held", "W -3.71 3.69 7.29 held", "O -0.02 9.96 7.22 held", "O -2.19 7.70 7.23 held", "O -2.53 5.11 7.28 held", "O -0.68 6.24 8.86 held", "O -0.98 1.37 8.87 held", "O 1.51 8.45 9.00", "O 1.20 3.58 9.01", "O 3.13 4.65 10.55", "O -2.56 7.26 10.65", "O -4.63 5.12 10.65", "W 4.23 6.15 10.59", "W -1.03 6.19 10.59", "O -2.03 4.61 10.64", "O 0.02 7.74 11.12", "W 1.60 8.75 11.17", "W 1.58 3.59 11.17", "O 0.55 5.15 11.11", "O 2.68 7.22 11.12", "O 0.08 2.49 11.21", "O 4.23 5.75 12.77", "O -1.32 6.11 12.78", "O 1.99 3.60 12.89", "O -3.52 3.88 12.90", "O 0.60 7.17 14.56", "O -1.93 2.42 14.62", "O 0.13 4.57 14.64", "W -0.96 6.12 14.51", "W 4.34 6.05 14.51", "O 0.67 1.93 14.58", "O 2.75 5.09 15.08", "W 1.69 3.53 15.10", "W 1.72 8.66 15.11", "O 0.11 9.75 15.04", "O -1.97 7.66 15.02", "O -2.43 5.05 15.11", "O 1.75 8.33 16.81", "O 1.37 3.43 16.81", "S -0.54 6.27 17.34", "C -2.10 5.76 18.18", "C -1.83 4.84 19.37", "C -3.11 4.26 19.96", "C -2.83 3.27 21.09", "C -4.09 2.55 21.59", "C -3.81 1.58 22.75", "C -5.05 0.84 23.24", "C -4.77 -0.11 24.40", "C -6.00 -0.88 24.89", "C -5.67 -1.85 26.02", "C -6.80 -2.78 26.41", "O -6.30 -3.71 27.37", "H -2.58 6.71 18.48", "H -2.75 5.27 17.44", "H -1.25 5.38 20.14", "H -1.18 4.00 19.04", "H -3.76 5.08 20.34", "H -3.68 3.76 19.16", "H -2.10 2.51 20.74", "H -2.34 3.79 21.94", "H -4.55 2.00 20.75", "H -4.84 3.30 21.92", "H -3.36 2.14 23.59", "H -3.04 0.85 22.43", "H -5.49 0.27 22.40", "H -5.83 1.57 23.54", "H -3.99 -0.83 24.09", "H -4.33 0.46 25.24", "H -6.43 -1.44 24.04", "H -6.78 -0.16 25.21", "H -5.35 -1.28 26.92", "H -4.81 -2.48 25.72", "H -7.18 -3.30 25.51", "H -7.65 -2.20 26.83", "H -6.87 -4.51 27.39", "S -0.66 11.71 17.34", "C -2.15 11.05 18.18", "C -1.78 10.01 19.23", "C -3.04 9.44 19.90", "C -2.75 8.45 21.02", "C -4.02 7.78 21.55", "C -3.75 6.80 22.69", "C -4.99 6.06 23.17", "C -4.72 5.10 24.33", "C -5.96 4.36 24.81", "C -5.70 3.50 26.05", "C -6.98 3.00 26.71", "O -7.70 4.15 27.21", "H -2.66 11.91 18.63", "H -2.81 10.63 17.42", "H -1.12 10.46 19.99", "H -1.21 9.18 18.76", "H -3.65 10.28 20.29", "H -3.66 8.95 19.12", "H -2.05 7.67 20.65", "H -2.22 8.96 21.85", "H -4.52 7.25 20.72", "H -4.73 8.55 21.89", "H -3.30 7.35 23.55", "H -2.98 6.07 22.37", "H -5.43 5.50 22.32", "H -5.77 6.79 23.47", "H -3.94 4.38 24.03", "H -4.30 5.68 25.18", "H -6.36 3.73 24.00", "H -6.75 5.10 25.04", "H -5.14 4.09 26.79", "H -5.08 2.63 25.79", "H -6.75 2.31 27.54", "H -7.61 2.46 25.97", "H -8.54 3.85 27.59", "H -1.02 2.58 17.28", "H 0.09 5.06 17.44"]}, "run_times": ["rev-vdW-DF2 relaxation of a molecule in VASP, with the learned potential PET-MAD-S choosing the steps, 4 runs (37 atoms): 345 to 493 s each on 32 vCPUs (AMD EPYC, Intel Xeon).", "single points of a molecule in VASP, in rev-vdW-DF2, optB88-vdW, BEEF-vdW (37 atoms): 361 s on 32 vCPUs (AMD EPYC).", "single points of a molecule in VASP, in r²SCAN+rVV10 (37 atoms): 386 s on 32 vCPUs (Intel Xeon).", "search over packings with the learned potential PET-MAD-S and D3, 6 runs (82 to 138 atoms): 599 to 1,104 s each on 32 vCPUs (AMD EPYC, Intel Xeon).", "rev-vdW-DF2 relaxation in VASP, with the learned potential PET-MAD-S choosing the steps, 9 runs (64 to 138 atoms): 1,437 to 8,782 s each on 32 vCPUs (AMD EPYC, Intel Xeon).", "single points in VASP, in rev-vdW-DF2, optB88-vdW, BEEF-vdW, 3 runs (64 to 138 atoms): 714 to 925 s each on 32 vCPUs (AMD EPYC).", "single points in VASP, in r²SCAN+rVV10, 3 runs (64 to 138 atoms): 1,200 to 1,483 s each on 32 vCPUs (AMD EPYC, Intel Xeon).", "single points in VASP, in rev-vdW-DF2, with spin, 2 runs (101 to 138 atoms): 742 to 918 s each on 32 vCPUs (AMD EPYC).", "search over packings with the learned potential PET-MAD-S and D3, 6 runs (73 to 101 atoms): 320 to 513 s each on 16 vCPUs (AMD EPYC, Intel Xeon)."]}